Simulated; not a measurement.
{"formula": "La2YRh", "space_group": "Pnma", "property": "Bader charges", "method": {"name": "r²SCAN, with Bader's analysis of the density", "program": "our DFT code", "known_error": "In our tests on over 100 crystals, our DFT code's and VASP's mean charges of an element differed by 0.01 e in the median, and by about 0.3 e at most, in perchlorates, where our DFT code's match a calculation with all the electrons."}, "notes": ["A Bader charge is not an oxidation state: in a salt it's usually smaller, and in an alloy it also counts how the atoms share the space.", "Our own script averages the atoms' charges, and gives any maximum of the density on a bond between two like atoms of a non-metal or metalloid to those atoms.", "Electrons between the atoms, as in an electride, count as an atom's unless the density has a maximum there."], "caution": "The crystal's structure or ground state is in some doubt; see the notes after the results.", "structure": {"cell": {"a": 7.315, "b": 10.304, "c": 6.429}, "sites": [["La", "8d", 0.1681, 0.0694, 0.1752], ["Y", "4c", 0.0431, 0.25, 0.6607], ["Rh", "4c", 0.3754, 0.25, 0.4335]], "relaxed_in": "r²SCAN", "starting_structure": "a calculated one from the Alexandria database"}, "values": {"mean_charges_e": {"La": 0.64, "Y": 0.96, "Rh": -2.24}, "mean_basin_volumes_Å3": {"La": 31.1, "Y": 25.5, "Rh": 33.5}}, "ground_state": {"method": "r²SCAN", "program": "our DFT code", "energy_above_hull_meV_per_atom": 22, "magnetic_order": "ferromagnetic", "kind_of_order_is_decided_in_this_method": false}, "notes_on_the_results": {"notes": ["The remaining notes are on the crystal's structure and ground state.", "The magnetic order is undecided, since a rougher run with opposed spins, which are slight within the atomic spheres, ended near or below parallel spins and wasn't followed up. DFT often gives a metal weak moments that the real one lacks, so this one's may not be real."]}, "run_times": {"this_property": ["Our DFT code, r²SCAN single point with Bader charges (16 atoms, 200 k-points, spin-polarised): 87 s on 16 vCPUs (AMD EPYC)."]}}